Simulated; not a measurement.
{"formula": "Ca5P3F", "space_group": "P6_3/mcm", "property": "electronic permittivity and Born charges", "method": {"name": "HSE06 perturbation theory, with the ions held, on the structure from r²SCAN", "program": "dft", "known_error": "In our tests of HSE06 on 19 crystals without moments, the electronic permittivity was typically 2% from the measured one, and at worst 35% too low."}, "notes": ["The indices and the reflectance, at normal incidence, hold well below the gap and above the vibrations, and the polarisability is by Clausius and Mossotti's relation. A single permittivity is a mean over directions, and the single index and the reflectance follow from the mean electronic permittivity. The principal indices are listed lowest first, and the birefringence is their spread.", "Tensors have x along a and y in the plane of a and b, and a Born tensor is that of the atom at its site's listed position, with a row for each direction of the field. An element's sites are numbered in the structure's order."], "caution": "Some of these results are doubtful; see the notes after them.", "structure": {"cell": {"a": 8.237, "c": 6.509}, "sites": [["Ca", "4d", "1/3", "2/3", 0], ["Ca", "6g", 0.2468, 0, 0.25], ["P", "6g", 0.6086, 0, 0.25], ["F", "2b", 0, 0, 0]], "relaxed_in": "r²SCAN", "starting_structure": "a calculated one from the Open Quantum Materials Database"}, "values": {"electronic_permittivity": 7.09, "refractive_index": 2.66, "principal_refractive_indices": [2.608, 2.608, 2.77], "birefringence": 0.162, "reflectance_below_the_gap": 0.206, "electronic_polarisability_Å3_per_formula_unit": 30.6, "electronic_permittivity_tensor": [[6.8, 0, 0], [0, 6.8, 0], [0, 0, 7.68]], "born_charges_e": [{"site": "Ca1", "mean": 2.18, "tensor": [[2.28, 0, 0], [0, 2.28, 0], [0, 0, 1.98]]}, {"site": "Ca2", "mean": 2.29, "tensor": [[2.05, 0, 0], [0, 2.69, 0], [0, 0, 2.11]]}, {"site": "P", "mean": -3.12, "tensor": [[-2.74, 0, 0], [0, -3.7, 0], [0, 0, -2.91]]}, {"site": "F", "mean": -1.87, "tensor": [[-2.02, 0, 0], [0, -2.02, 0], [0, 0, -1.58]]}]}, "ground_state": {"method": "r²SCAN", "program": "dft", "energy_above_hull_meV_per_atom": 0, "magnetic_order": "none"}, "notes_on_the_results": {"notes": ["The DFT code puts the error of ε∞ from its k-points at 0.25, or 3.5% of its mean, which is within the 5% that we allow.", "Where the gap without exact exchange is narrow or closed, as it is here, HSE06's electronic permittivity can be far off.", "The structure's stability wasn't tested in HSE06. In r²SCAN a vibration at Γ is imaginary, at 31i cm⁻¹.", "The remaining notes are on the crystal's structure and ground state.", "At its size, the gap in r²SCAN is typically 20 to 40% too narrow, by our tests, and can be under half the real one."]}, "run_times": {"this_property": ["HSE06 single point (18 atoms, 36 k-points): 33 s on 16 vCPUs (Intel Xeon).", "HSE06 DFPT permittivity and Born charges with their ground state (18 atoms, 36 k-points, 8×8×8 k-mesh for the field's response in a reduced basis, 2×2×2 k-mesh for the exact exchange in that response): 29 min on 32 vCPUs (Intel Xeon).", "Together these used 16 vCPU-hours."]}}